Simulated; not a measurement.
{"material": "A free film of rutile (P4₂/mnm) SnO2 with (110) faces, 6 layers of cations thick, in a 2×1 cell, at its crystal's own lattice, bare, doped with 1 × (2 N for O and 1 O vacancy) in the cell", "series": ["A free film of rutile (P4₂/mnm) SnO2 with (110) faces, 6 layers of cations thick, in a 2×1 cell, at its crystal's own lattice, bare, doped with 1 × (a dopant's neutral group) in the cell. What changes is the dopant.", "A free film of a compound in the phase rutile (P4₂/mnm) with (110) faces, 6 layers of cations thick, in a 2×1 cell, at its crystal's own lattice, bare, doped with 1 × (2 N for O and 1 O vacancy) in the cell. What changes is the compound."], "method": "Plane-wave PAW DFT in VASP 6.6.1, with static nuclei and a 600 eV cutoff, on a neutral periodic film of Sn24O45N2 with 14 Å of vacuum and a dipole correction. It was cut from the crystal's r²SCAN+rVV10 structure (indexed on a cell of 4.748, 4.748 and 3.201 Å at 90.0°, 90.0° and 90.0°), with a face of 6.401 × 6.715 Å at 90.0°. Energies are on a 2×2 k-mesh that is shifted off Γ. Levels are on a 3×4 one with Γ, which can miss a band's edge, and so are HSE06's energies, as differences from r²SCAN+rVV10's. One-shot HSE06 is HSE06's energy and levels on r²SCAN+rVV10's orbitals, without self-consistency. There is no vibrational energy, substrate or electrode. The cell has 24 cation sites, 4 in each layer, so the dopants aren't dilute. At each depth the learned potential PET-MAD, with an electrostatic term of ours, searched their sites and surroundings, from the undoped film's r²SCAN+rVV10 structure. The dopants stay in the named layers of cations, or for an anion beside them, and anything that only balances their charge may lie about a layer further. The middle is only 2 layers under a face's, so it isn't the bulk. It is both central layers, which dopants may share, so the sign of the vacuum's step there can depend on which the search took. r²SCAN+rVV10 relaxed the lowest few, with every atom free and steps from PET-MAD, and the other functionals' values are single points on the lowest that keeps the phase, or failing that the lowest. For the solution energy the undoped film takes up 2 NH3 and gives off 3 H2O, with molecules as free ones at 0 K. By our own mark, a doped film keeps its phase if the bonds of the half of its cations that lie furthest from the dopants are, as vectors, within 0.16 Å of the undoped film's on average.", "known_errors": ["r²SCAN+rVV10's segregation energies, against 4 estimated from annealed surfaces (Y in ZrO2 and Al2O3, Ca in MgO and Mg in Al2O3): 143% off on average (our mark is 50%), and 3 are too large in size; 4 of 4 have the right sign. This missed our marks. Their trends across dopants, and the solution energies, are unchecked.", "The crystals' ionisation energies in HSE06, one-shot or self-consistent, against 9 from photoemission on oxides and GaN: 7% off on average (our mark is 10%), and 3 are too large in size; the changes between them are 71% off (mark 50%), and 24 of 27 go the right way. This missed our marks.", "A search with twice the effort, from another seed, found a lower form, by over 0.05 eV a cell, in 3 of 35 of the dopants' depths that keep their phase. The largest gain was 1.05 eV a cell, or 70% of their mean solution energy.", "In PBEsol, Quantum ESPRESSO's energies for each area differ from VASP's by 1.1% on average, in 82 of our bare films.", "On average over the 16 of our bare SnO2 films that had both, one-shot HSE06 differs from self-consistent HSE06 by 1.1% in the energy for each area, +0.05 eV (+0.6%) in the ionisation energy and +0.01 eV (+0.5%) in the gap.", "A dopant's own empty level may be further off. One-shot gaps are wider than self-consistent ones by 10% in TiO2, 32% in CeO2, and within 5% of them in our other compounds that had both.", "A doped film often has several nearly tied forms, and which is lowest can change the vacuum's step by 1 eV, or as much as its whole size."], "thickness_at_the_crystal's_density_nm": 2.01, "segregation_energy_eV_per_N": {"about": "The film's energy with the dopants there, over that with them in its middle.", "in the top layer": {"r²SCAN+rVV10": -1.272, "r²SCAN": -1.226, "PBEsol": -1.083, "LDA": -1.15, "one-shot HSE06": -1.169, "methods_agree_on_the_sign": "yes"}, "in the second layer": {"r²SCAN+rVV10": -0.157, "r²SCAN": -0.134, "PBEsol": -0.152, "LDA": -0.131, "one-shot HSE06": -0.077, "methods_agree_on_the_sign": "yes"}}, "about_the_edges": "Against the vacuum beside each face. The film's own edges are its last filled and first empty levels, wherever in the film they lie.", "the_undoped_film's_own_edges_eV": {"r²SCAN+rVV10": {"top": {"ionisation_energy": 7.78, "electron_affinity": 6.42}, "bottom": {"ionisation_energy": 7.77, "electron_affinity": 6.42}, "gap": 1.35}, "one-shot HSE06": {"top": {"ionisation_energy": 8.64, "electron_affinity": 6.25}, "bottom": {"ionisation_energy": 8.64, "electron_affinity": 6.25}, "gap": 2.39}}, "about_the_sites": "Coordinations are Hoppe's effective ones, with their weighted bond lengths, and charges are Bader's. A vacancy's place is the undoped film's O site that is left over when the others are paired with the doped film's anions. Those often move so that two or more sites share the vacancy, and another of them, a few Å away, could then as well have been given.", "with_the_dopants": {"in the top layer": {"search": "PET-MAD relaxed 796 starts, of which 0 left the phase, and r²SCAN+rVV10 relaxed 2. The others ended +0.09 eV from this one.", "r²SCAN+rVV10_change_in_the_bonds_far_from_them_A": 0.01, "that_change_in_each_layer_from_the_top_A": [0.41, 0.06, 0.03, 0.01, 0.01, 0.01], "solution_energy_eV_per_N": {"r²SCAN+rVV10": 1.82, "r²SCAN": 1.78, "PBEsol": 1.537, "LDA": 1.703, "one-shot HSE06": 1.573, "methods_agree_on_the_sign": "yes"}, "change_from_the_undoped_film_in_the_top's_vacuum_over_the_bottom's_eV": {"r²SCAN+rVV10": -0.5, "r²SCAN": -0.5, "PBEsol": -0.46, "LDA": -0.48}, "the_film's_own_edges_eV": {"r²SCAN+rVV10": {"top": {"ionisation_energy": 6.54, "electron_affinity": 5.97}, "bottom": {"ionisation_energy": 7.03, "electron_affinity": 6.46}, "gap": 0.57}, "one-shot HSE06": {"top": {"ionisation_energy": 7.29, "electron_affinity": 5.79}, "bottom": {"ionisation_energy": 7.78, "electron_affinity": 6.27}, "gap": 1.51}}, "r²SCAN+rVV10_sites": [{"what": "N", "depth_under_the_top_layer_A": -0.36, "as": "1 N on 3 cations at 2.05 Å, -1.48 e"}, {"what": "N", "depth_under_the_top_layer_A": -0.36, "distances_to_those_before_A": [3.97], "as": "1 N on 3 cations at 2.05 Å, -1.48 e"}, {"what": "O vacancy", "depth_under_the_top_layer_A": -1.37, "distances_to_those_before_A": [2.84, 2.82]}]}, "in the second layer": {"search": "PET-MAD relaxed 871 starts, of which 0 left the phase, and r²SCAN+rVV10 relaxed 3. The others ended +0.07 and +0.12 eV from this one.", "r²SCAN+rVV10_change_in_the_bonds_far_from_them_A": 0.01, "that_change_in_each_layer_from_the_top_A": [0.23, 0.51, 0.05, 0.01, 0.01, 0.01], "solution_energy_eV_per_N": {"r²SCAN+rVV10": 2.936, "r²SCAN": 2.872, "PBEsol": 2.468, "LDA": 2.722, "one-shot HSE06": 2.665, "methods_agree_on_the_sign": "yes"}, "change_from_the_undoped_film_in_the_top's_vacuum_over_the_bottom's_eV": {"r²SCAN+rVV10": 0.18, "r²SCAN": 0.19, "PBEsol": 0.16, "LDA": 0.16}, "the_film's_own_edges_eV": {"r²SCAN+rVV10": {"top": {"ionisation_energy": 7.91, "electron_affinity": 6.74}, "bottom": {"ionisation_energy": 7.73, "electron_affinity": 6.56}, "gap": 1.17}, "one-shot HSE06": {"top": {"ionisation_energy": 8.63, "electron_affinity": 6.59}, "bottom": {"ionisation_energy": 8.44, "electron_affinity": 6.4}, "gap": 2.04}}, "r²SCAN+rVV10_sites": [{"what": "N", "depth_under_the_top_layer_A": 2.35, "as": "1 N on 3 cations at 2.08 Å, -1.53 e"}, {"what": "N", "depth_under_the_top_layer_A": 3.35, "distances_to_those_before_A": [3.43], "as": "1 N on 3 cations at 1.98 Å, -1.56 e"}, {"what": "O vacancy", "depth_under_the_top_layer_A": 3.36, "distances_to_those_before_A": [2.17, 2.44]}]}, "in the middle": {"search": "PET-MAD relaxed 804 starts, of which 0 left the phase, and r²SCAN+rVV10 relaxed 3. The others ended +0.03 and +0.13 eV from this one.", "r²SCAN+rVV10_change_in_the_bonds_far_from_them_A": 0.02, "that_change_in_each_layer_from_the_top_A": [0.01, 0.02, 0.04, 0.48, 0.05, 0.04], "solution_energy_eV_per_N": {"r²SCAN+rVV10": 3.092, "r²SCAN": 3.006, "PBEsol": 2.62, "LDA": 2.853, "one-shot HSE06": 2.741, "methods_agree_on_the_sign": "yes"}, "change_from_the_undoped_film_in_the_top's_vacuum_over_the_bottom's_eV": {"r²SCAN+rVV10": 0.03, "r²SCAN": 0.03, "PBEsol": 0.02, "LDA": 0.02}, "the_film's_own_edges_eV": {"r²SCAN+rVV10": {"top": {"ionisation_energy": 7.59, "electron_affinity": 6.6}, "bottom": {"ionisation_energy": 7.55, "electron_affinity": 6.57}, "gap": 0.98}, "one-shot HSE06": {"top": {"ionisation_energy": 8.3, "electron_affinity": 6.41}, "bottom": {"ionisation_energy": 8.27, "electron_affinity": 6.38}, "gap": 1.89}}, "r²SCAN+rVV10_sites": [{"what": "N", "depth_under_the_top_layer_A": 10.09, "as": "1 N on 3 cations at 1.98 Å, -1.53 e"}, {"what": "N", "depth_under_the_top_layer_A": 10.13, "distances_to_those_before_A": [3.9], "as": "1 N on 3 cations at 1.97 Å, -1.57 e"}, {"what": "O vacancy", "depth_under_the_top_layer_A": 10.11, "distances_to_those_before_A": [3.2, 2.31]}]}}, "r²SCAN+rVV10_structure_with_the_dopants_in_the_top_layer": {"cell_A": [[6.401, 0.0, 0.0], [0.0, 6.715, 0.0], [0.0, 0.0, 33.5]], "fractional_positions": {"O": "0.5002 0.0034 0.7911; 0.2437 0.2923 0.7550; 0.7565 0.7138 0.7550; 0.0002 0.0029 0.7165; 0.5002 0.0033 0.7100; 0.5002 0.5024 0.6900; 0.0002 0.5024 0.6885; 0.2488 0.8084 0.6516; 0.7517 0.1964 0.6514; 0.7516 0.8085 0.6511; 0.2487 0.1963 0.6509; 0.5002 0.5023 0.6114; 0.0002 0.5024 0.6111; 0.0002 0.0012 0.5906; 0.5002 0.0013 0.5897; 0.7499 0.3068 0.5505; 0.2504 0.3068 0.5504; 0.2504 0.6956 0.5503; 0.7499 0.6955 0.5502; 0.5001 0.0011 0.5126; 0.0001 0.0011 0.5125; 0.0001 0.5000 0.4885; 0.5001 0.5000 0.4884; 0.7502 0.8060 0.4508; 0.2501 0.8060 0.4508; 0.2501 0.1938 0.4507; 0.7502 0.1938 0.4507; 0.0001 0.4997 0.4101; 0.5001 0.4997 0.4101; 0.5001 0.9990 0.3905; 0.0001 0.9990 0.3905; 0.2501 0.3026 0.3500; 0.7501 0.3026 0.3500; 0.7501 0.6950 0.3499; 0.2501 0.6950 0.3499; 0.0001 0.9983 0.3129; 0.5001 0.9983 0.3129; 0.5001 0.4984 0.2872; 0.0001 0.4984 0.2871; 0.7501 0.1830 0.2458; 0.2501 0.1830 0.2458; 0.2501 0.8117 0.2456; 0.7501 0.8117 0.2455; 0.5001 0.4962 0.2089; 0.0001 0.4962 0.2089", "N": "0.7560 0.3214 0.7621; 0.2446 0.6846 0.7620", "Sn": "0.5002 0.5029 0.7521; 0.7318 0.0193 0.7517; 0.2687 0.9868 0.7517; 0.0002 0.5031 0.7495; 0.0002 0.0023 0.6528; 0.2505 0.5022 0.6503; 0.7499 0.5026 0.6503; 0.5002 0.0024 0.6502; 0.7514 0.0011 0.5514; 0.2489 0.0012 0.5514; 0.0002 0.5012 0.5498; 0.5002 0.5011 0.5497; 0.5001 0.9999 0.4518; 0.0001 0.9999 0.4516; 0.2501 0.4999 0.4490; 0.7502 0.4999 0.4490; 0.2502 0.9988 0.3527; 0.7500 0.9988 0.3527; 0.5001 0.4989 0.3478; 0.0001 0.4989 0.3478; 0.0001 0.9973 0.2536; 0.5001 0.9973 0.2536; 0.2501 0.4972 0.2438; 0.7501 0.4972 0.2438"}}, "run_times": ["a crystal's r²SCAN+rVV10 relaxation in VASP, with steps from PET-MAD (6 atoms): 398 s on 16 vCPUs (AMD EPYC).", "a search of the faces with the learned potential PET-MAD, 4 runs (36 to 72 atoms): 105 to 244 s each on 16 vCPUs (Intel Xeon).", "a film's r²SCAN+rVV10 relaxation in VASP, with steps from PET-MAD (36 atoms): 1,744 s on 16 vCPUs (AMD EPYC).", "a film's r²SCAN+rVV10 relaxation in VASP, with steps from PET-MAD, 13 runs (71 to 72 atoms): 1,281 to 3,340 s each on 32 vCPUs (AMD EPYC, Intel Xeon).", "a search of the dopants' sites with the learned potential PET-MAD, 12 runs (71 atoms): 208 to 365 s each on 32 vCPUs (AMD EPYC, Intel Xeon).", "a film's single points in VASP, in r²SCAN+rVV10, r²SCAN, PBEsol and the LDA, with Bader's charges by critic2, 4 runs (71 to 72 atoms): 2,862 to 4,302 s each on 32 vCPUs (AMD EPYC, Intel Xeon).", "an HSE06 single point in VASP, with no result as it stopped with an error: 9,643 s on 32 vCPUs (AMD EPYC).", "a film's one-shot HSE06 single point in VASP, after one in r²SCAN+rVV10, 4 runs (71 to 72 atoms): 3,594 to 4,907 s each on 32 vCPUs (AMD EPYC, Intel Xeon).", "a crystal's single points in VASP, in r²SCAN+rVV10, r²SCAN, PBEsol and the LDA, with Bader's charges by critic2 (12 atoms): 449 s on 8 vCPUs (AMD EPYC).", "a crystal's one-shot HSE06 single point in VASP, after one in r²SCAN+rVV10 (12 atoms): 900 s on 16 vCPUs (Intel Xeon).", "a molecule's r²SCAN+rVV10 relaxation in VASP, and its single points in the other functionals, 2 runs (3 to 4 atoms): 344 to 457 s each on 16 vCPUs (AMD EPYC, Intel Xeon)."]}